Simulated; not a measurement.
{"formula": "Zr5Pb3", "space_group": "P6_3/mcm", "property": "relaxed structure and ground state", "method": {"name": "r²SCAN-L", "program": "VASP 6.6.1", "in_general": "The crystal is relaxed with density functional theory in VASP, a plane-wave PAW code, using r²SCAN-L, a meta-GGA functional that takes the density's Laplacian in place of the orbitals' kinetic energy, with spin. DFT starts from a learned potential's guess (PET-MAD or PET-OMat) where that lies near the starting structure, and from the starting structure too where the guess goes far. A few collinear magnetic orders are tried wherever a moment survives, and the relaxation keeps the starting symmetry unless such an order lowers it. All this is at 0 K, for perfectly ordered crystals, without zero-point energy, spin–orbit coupling, a Hubbard U or long-range dispersion forces. VASP gives the energies, forces and stresses, and our own optimiser moves the atoms and the cell, with the stress corrected for the finite cutoff. With moments it converges badly in VASP at these settings. In our tests on 16 small magnets a tenth of its runs failed, and only four crystals had a result after four or more hours on 16 CPUs. Four elements that it doesn't take here converged in it to energies that seem too low by over 0.1 eV per atom, and a compound could do the same.", "caveats": ["In our tests this functional took one or more elements, which it isn't run on, to energies that seem too low by over 0.1 eV per atom. A compound could do the same."]}, "values": {"volume_Å3_per_atom": 23.74, "density_g_per_cm3": 9.42, "formation_energy_eV_per_atom": -0.265, "band_gap_eV": 0.0, "magnetic_order": "none"}, "structure": {"cell": {"a": 8.641, "c": 5.874}, "sites": [["Zr", "4d", "1/3", "2/3", 0], ["Zr", "6g", 0.2463, 0, 0.25], ["Pb", "6g", 0.6093, 0, 0.25]], "relaxed_in": "r²SCAN-L", "starting_structure": "a measured one from the Crystallography Open Database", "before_relaxation": {"space_group": "P6_3/mcm", "cell": {"a": 8.529, "c": 5.852}, "sites": [["Zr", "4d", "1/3", "2/3", 0], ["Zr", "6g", 0.25, 0, 0.25], ["Pb", "6g", 0.61, 0, 0.25]]}}, "measured": ["Measured at an unlisted temperature: a = 8.529 Å and c = 5.852 Å (Monatshefte für Chemie 84, 169, 1953; COD 1522609). The relaxed volume is 3.0% larger. In the measured cell, the relaxed fractional coordinates put every atom within 0.04 Å of its measured place."], "notes_on_the_results": {"notes": ["Relaxed Zr₅Pb₃: space group P6_3/mcm, 16 atoms in the primitive cell, 23.74 Å³ per atom, 9.42 g/cm³", "Neighbours: Zr1 has 8 Zr (2 at 2.94 and 6 at 3.63 Å) and 6 Pb at 3.04 Å. Zr2 has 5 Pb (2 at 2.96, 1 at 3.14 and 2 at 3.19 Å) and 10 Zr (8 at 3.63 and 2 at 3.69 Å). Pb has 9 Zr at 2.96 to 3.19 Å and 2 Pb at 3.49 Å.", "Formation energy: −0.265 eV per atom, from hcp Zr (space group P6_3/mmc) and fcc Pb (space group Fm-3m).", "Magnetism: no moments. No lower state came from starting with parallel spins. The first, coarse run had moments, which died in the relaxation.", "Band gap (r²SCAN-L): none, so it is a metal. The density of states at the Fermi level, averaged over about 0.1 eV, is 0.63 per eV per atom."]}, "run_times": {"this_calculation": ["VASP, r²SCAN-L single point, 2 runs (16 atoms, light settings): 9.6 min (96 k-points) and 89 min (3×3×3 k-mesh, spin-polarised) on 4 vCPUs.", "VASP, r²SCAN-L single point, 2 runs (16 atoms): 21 min (175 k-points) and 29 min (96 k-points, spin-polarised, light settings) on 16 vCPUs.", "The learned potential PET-OMat, finite-difference Hessian to precondition DFT's relaxation, 3 runs (16 atoms): 7 to 10 s each on 4 vCPUs (AMD EPYC), summing to 26 s.", "VASP, r²SCAN-L relaxation, with its SCF unconverged, 3 runs (16 atoms, 80 k-points, spin-polarised): 1.9 to 2.2 h each on 16 vCPUs (AMD EPYC), summing to 6.2 h.", "VASP, check of an input that wasn't run, unfinished, 2 runs: 2 to 3 s each on 16 vCPUs (AMD EPYC).", "VASP, r²SCAN-L relaxation, 2 runs (16 atoms): 46 min (175 k-points, 3 steps) and 2.2 h (80 k-points, spin-polarised, 6 steps) on 16 vCPUs.", "VASP, r²SCAN-L single point with band energies (16 atoms, 175 k-points, bands at 47 k-points): 27 min on 16 vCPUs (Intel Xeon).", "Together these used 173 vCPU-hours."]}}